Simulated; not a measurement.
{"formula": "KCuBr2", "space_group": "Cmcm", "property": "band gap", "method": {"name": "HSE06, without phonons or spin–orbit coupling, but for the values that name the coupling", "program": "dft", "known_error": "In our tests on 80 compounds of Cu or Ag, HSE06 missed the measured gap by 0.35 eV on average, and was usually too narrow."}, "notes": ["Coordinates of k are in the reciprocal axes of the conventional cell.", "The remaining notes are on the crystal's structure and ground state.", "r²SCAN binds monovalent Cu in halides too weakly against divalent Cu and the metal, by 0.3 to 0.5 eV for each Cu atom in our tests against measurement. So it makes the real CuCl, CuBr and CuI unstable, and halides with less Cu too stable."], "structure": {"cell": {"a": 4.176, "b": 14.241, "c": 7.374}, "sites": [["K", "4c", 0, 0.3795, 0.25], ["Cu", "4c", 0, 0.1177, 0.25], ["Br", "4a", 0, 0, 0], ["Br", "4c", 0, 0.7033, 0.25]], "relaxed_in": "r²SCAN+rVV10", "starting_structure": "a calculated one, made by putting other elements into a structure from the Materials Project or the Crystallography Open Database and relaxing it with the learned potential PET-OMat"}, "values": {"band_gap_eV": 3.12, "gap_type": "indirect", "valence_top_at": "zone-boundary point k = (0, 1, 0)", "conduction_bottom_at": "Γ", "least_direct_gap_eV": 3.15, "least_direct_gap_at": "Γ", "band_gap_with_spin_orbit_eV": 3.11}, "ground_state": {"method": "r²SCAN+rVV10", "program": "dft", "energy_above_hull_meV_per_atom": 30, "band_gap_eV": 1.85, "magnetic_order": "none"}, "notes_on_the_results": {"notes": ["The gap with spin–orbit coupling is HSE06's, less the 0.01 eV that the coupling takes from the gap in r²SCAN on this structure."]}, "run_times": {"this_property": ["HSE06 single point (8 atoms, 48 k-points): 7 s on 16 vCPUs (AMD EPYC).", "r²SCAN single point, 2 runs (8 atoms): 10 s (162 k-points) and 11 s (48 k-points) on 4 vCPUs.", "r²SCAN single point with band energies, 2 runs (8 atoms, 48 k-points): 6 s (bands at 8 k-points) and 10 s (bands at 72 k-points) on 4 vCPUs.", "r²SCAN+SOC single point with band energies (8 atoms, 48 k-points, with a search for the band edges over many further k-points): 11 s on 16 vCPUs (Intel Xeon).", "Together these used 7.3 vCPU-minutes.", "Of these, the runs added for a study of the band edges with spin–orbit coupling (methods run: r²SCAN, r²SCAN+SOC) used 5.4 vCPU-minutes.", "A calculation may also rest on runs that weren't added for it."]}}